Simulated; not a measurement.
{"property": "core-level binding energies and their shifts (XPS)", "surface": "hydroxylated α-Al₂O₃(0001), with 15.3 bridging OH per nm²", "species": "Ru(EtCp)(dmpd) ((2,4-dimethylpentadienyl)(ethylcyclopentadienyl)ruthenium), adsorbed whole. No atom of it is within bonding distance of the surface, and it has no ordinary hydrogen bond.", "structure_from": "r²SCAN+rVV10 in our DFT code relaxed it, after a search with a learned potential. It's the lowest structure found in which the adsorbate stays whole, and its reactions, which may lead lower, weren't searched for. In that functional it lies at -1.06 eV from the clean slab and the free adsorbate.", "series": ["Core levels after adsorption of compounds of Ru on hydroxylated α-Al₂O₃(0001), with 15.3 bridging OH per nm², changing the ligands", "Core levels after adsorption of Ru(EtCp)(dmpd) on hydroxylated crystalline oxides, changing the oxide", "Core levels after adsorption of Ru(EtCp)(dmpd) on the metals, nitrides and oxides that meet in selective deposition, changing the surface"], "slab": "The slab was cut from the bulk crystal, with 4 Al–O₃–Al layers, of which the lowest is held. Each outer Al was replaced by three H. Its back is bare and relaxed. Here its cell has 49 Al, 84 O, 41 H, Ru and 14 C in all, on 1.37 nm², which makes 0.73 of the added species per nm².", "definition": "A binding energy is the energy that takes one electron out of that atom's core shell, with the other electrons relaxed and the nuclei held, as in the main line of an X-ray photoelectron spectrum (XPS). It counts from the clean face's vacuum level, with the substrate's own lines held where they are on the clean face, as spectra are aligned in practice. A measured spectrum counts from the sample's Fermi level, and so lies several eV lower, so it's the distances between the lines here, the substrate's included, that compare with one. A shift is this line less the other, so that a positive one is a higher binding energy. Its initial-state part is the change in the depth of the shell's Kohn–Sham level without a hole, and its final-state part is the rest, which is negative where the hole is better screened. Satellites, multiplets and vibrations are left out.", "method": "Plane-wave PAW DFT in VASP 6.6.1, in r²SCAN, HSE06 and PBEsol, all on that one structure, with a cutoff of 450 eV, real-space projectors, Gaussian smearing of 0.05 eV, the Γ point, and the Coulomb kernel cut off across the vacuum. The PAW files are Al_GW, O, H, Ru and C. Each energy is the difference of two self-consistent total energies, with and without the hole (ΔSCF). The hole is spherical and has no spin, and the rest of the core is frozen. The runs have no spin. The electron leaves the slab. Our own classical correction turns the thin slab, with a hole in every cell, into a thick solid with one hole. It treats the hole as a charge in a layered dielectric (after Komsa and Pasquarello, Phys. Rev. Lett. 110, 095505, 2013), whose permittivity is the slab's own answer to a field in r²SCAN. With a hole the bands' fillings are held, with few or no empty bands, so VASP's warnings of too few bands and of their order are expected. The energy is minimised until a step gains under 3 meV, or for at most 16 steps (twice, if those still gain over 30), in PBEsol from the ground state's orbitals, and then in each other functional from the last one's. That aims at the state which grows out of the ground state, though where the hole pulls an empty level down, electrons can drift into it. Charges are Bader's, from critic2, and count the hole's own. They're only a rough guide to a shift, since a hole makes its atom's basin swell, and the border between two atoms of one element moves easily. So a species' gain of Bader electrons overstates what the hole draws from the slab, most of all where its atom is bonded to the surface. A bond here is a distance within about 0.4 Å of the sum of two covalent radii.", "scale": "The calculation gives only differences, so each functional is made to match one measured line of each element, which no shift depends on: Ru 3d5/2 at 280 eV from the Fermi level in ruthenium (as given by the X-Ray Data Booklet), with HSE06 made to match r²SCAN on RuCp2 gas instead; C 1s at 290.84 eV in CH4 gas (as given by Wang and Chong, 2025); Al 2p3/2 at 72.7 eV from the Fermi level in aluminium (as given by Preobrajenski et al., 2021), with HSE06 made to match r²SCAN on AlCl3 gas instead; O 1s at 539.9 eV in H2O gas (as given by Ozaki et al., 2016). ", "known_errors": "Our lab check was on OH, water and small molecules on oxides, half of them on TiO₂. r²SCAN missed 14 measured shifts between two lines of one element in one sample by 0.30 eV on average, or 11% of their mean size (HSE06 by 0.31 eV and PBEsol by 0.29 eV), and by 1.1 at most, and had the right sign in 14 of the 14 of 0.2 eV or more. It missed 4 distances between lines of unlike elements by 0.34 eV on average, or 0.16% (HSE06 by 0.26 eV and PBEsol by 0.53 eV), and by 0.5 at most. That met our own marks. It had no case like this one, with such a species on this sort of substrate, so these values' errors may be larger. A transition metal's own line in a compound is less sure: r²SCAN missed 6 measured shifts of Ti, Cr, Fe and Co between gases by 0.45 eV on average, or 18% (HSE06 by 0.30 eV). The scale of Ru and Al is set in a metallic crystal, and carries over to other materials less well. On such scales r²SCAN's binding energies of gases were off from measurements by -0.1 to +0.1 eV for Sn, -1.2 to -0.3 eV for Ti, -1.1 to -0.3 eV for Cr, +0.3 to +0.4 eV for Fe and +0.2 to +0.9 eV for Co (at most 0.3%), and no other element was tested. A distance between such a line and another element's has that error too, and shifts between like compounds should be surer. On the molecules by which we chose the PAW files, r²SCAN's shifts differed on average from those of all-electron PySCF, whose whole core relaxes, by 0.34 eV for Ru (5%; 3 molecules; 0.07 eV in the final-state part alone), 0.05 eV for C (1%; 10 molecules; 0.03 eV in the final-state part alone), 0.15 eV for Al (6%; 6 molecules; 0.09 eV in the final-state part alone) and 0.03 eV for O (2%; 8 molecules; 0.05 eV in the final-state part alone). In tests on a few insulators and semiconductors, a line moved by 0.03 eV on average and 0.16 at most with the holes twice as far apart, at the same coverage (21 holes, in PBEsol); by 0.03 eV on average and 0.10 at most with a thicker slab (9 holes, in PBEsol); by 0.01 eV on average and 0.08 at most with a finer k-mesh (15 holes, in PBEsol); by 0.03 eV on average and 0.13 at most with a cutoff of 600 eV and exact projectors (9 holes, in r²SCAN). Between our thin slabs of one compound, the distance of the substrate's own lines from each other varies by up to about 0.4 eV (0.7 in SrTiO₃). No shift of a surface species from a free molecule was checked against measurements, and such a one also has the error of the face's vacuum level. The lines are for this coverage, and include the field of the species in the other cells. In three PBEsol tests outside metals, a quarter of the coverage moved a line by 0.14 to 0.37 eV, or 14 to 27% of the species' change to the vacuum level. A line also depends on its structure: bonds 0.02 Å shorter moved one molecule's Hf 4f by 0.22 eV.", "substrate": {"about": "Its own lines are of a hole on one atom near the clean slab's middle, which is only 4 Å under its outermost atoms, moved by their initial-state shifts to the mean of that element's atoms there.", "binding_energy_eV": {"Al 2p3/2": {"r²SCAN": 77.52, "HSE06": 77.42, "PBEsol": 77.28}, "O 1s": {"r²SCAN": 534.24, "HSE06": 534.16, "PBEsol": 534.34}}, "standard_deviation_of_those_atoms'_levels_in_r²SCAN_eV": {"Al": 0.13, "O": 0.04}, "electronic_permittivity_in_the_slab's_middle_in_r²SCAN": 3.1, "change_of_the_vacuum_level_from_the_clean_face's_in_r²SCAN_eV": 0.0}, "lines": [{"line": "Ru 3d5/2", "atom": "Ru1", "which_is": "Ru in Ru(EtCp)(dmpd) (which has no bond to the surface), bonded to 10 C", "atoms_like_it_with_itself": 1, "bond_lengths_ang": {"C": "2.15 to 2.23"}, "height_over_the_clean_face's_outermost_heavy_atom_ang": 3.8, "binding_energy_eV": {"r²SCAN": 284.8, "HSE06": 284.79, "PBEsol": 284.69}, "shifts": [{"from": "free Ru(EtCp)(dmpd)'s Ru bonded to 10 C", "eV": {"r²SCAN": -0.81, "HSE06": -0.83, "PBEsol": -0.84}, "initial-state_part_in_r²SCAN_eV": -0.15, "final-state_part_in_r²SCAN_eV": -0.66}], "in_r²SCAN": {"bader_charge_without_and_with_the_hole_e": [0.63, 0.37], "species'_gain_of_bader_electrons_with_the_hole": 0.06, "correction_for_the_hole's_images_already_included_eV": 2.73}}, {"line": "C 1s", "atom": "C2", "which_is": "C in Ru(EtCp)(dmpd) (which has no bond to the surface), bonded to 2 H, C and Ru", "atoms_like_it_with_itself": 2, "bond_lengths_ang": {"H": [1.08, 1.09], "C": [1.43], "Ru": [2.19]}, "height_over_the_clean_face's_outermost_heavy_atom_ang": 3.1, "binding_energy_eV": {"r²SCAN": 288.0, "HSE06": 288.03, "PBEsol": 288.12}, "shifts": [{"from": "free Ru(EtCp)(dmpd)'s C bonded to 2 H, C and Ru", "eV": {"r²SCAN": -1.03, "HSE06": -1.04, "PBEsol": -1.05}, "initial-state_part_in_r²SCAN_eV": -0.25, "final-state_part_in_r²SCAN_eV": -0.78}], "in_r²SCAN": {"bader_charge_without_and_with_the_hole_e": [-0.11, -1.18], "species'_gain_of_bader_electrons_with_the_hole": 0.06, "correction_for_the_hole's_images_already_included_eV": 2.7}}, {"line": "C 1s", "atom": "C3", "which_is": "C in Ru(EtCp)(dmpd) (which has no bond to the surface), bonded to H, 2 C and Ru", "atoms_like_it_with_itself": 5, "bond_lengths_ang": {"H": [1.08], "C": [1.43, 1.43], "Ru": [2.19]}, "height_over_the_clean_face's_outermost_heavy_atom_ang": 4.5, "binding_energy_eV": {"r²SCAN": 289.01, "HSE06": 289.07, "PBEsol": 289.11}, "shifts": [{"from": "free Ru(EtCp)(dmpd)'s C bonded to H, 2 C and Ru (the one at 289.94 eV in r²SCAN, 1.43, 1.43 and 2.20 Å from its heavy neighbours)", "eV": {"r²SCAN": -0.93, "HSE06": -0.95, "PBEsol": -0.96}, "initial-state_part_in_r²SCAN_eV": -0.29, "final-state_part_in_r²SCAN_eV": -0.64}], "in_r²SCAN": {"bader_charge_without_and_with_the_hole_e": [-0.1, -1.22], "species'_gain_of_bader_electrons_with_the_hole": 0.06, "range_of_the_like_atoms'_initial-state_shifts_from_this_one_eV": [-0.12, 0.19], "correction_for_the_hole's_images_already_included_eV": 2.76}}, {"line": "C 1s", "atom": "C4", "which_is": "C in Ru(EtCp)(dmpd) (which has no bond to the surface), bonded to 3 C and Ru", "atoms_like_it_with_itself": 3, "bond_lengths_ang": {"C": [1.42, 1.43, 1.5], "Ru": [2.16]}, "height_over_the_clean_face's_outermost_heavy_atom_ang": 4.2, "binding_energy_eV": {"r²SCAN": 289.4, "HSE06": 289.5, "PBEsol": 289.51}, "shifts": [{"from": "free Ru(EtCp)(dmpd)'s C bonded to 3 C and Ru (the mean of 3 such atoms, at 290.18 eV in r²SCAN, which lie from 290.13 to 290.21)", "eV": {"r²SCAN": -0.78, "HSE06": -0.78, "PBEsol": -0.82}, "initial-state_part_in_r²SCAN_eV": -0.13, "final-state_part_in_r²SCAN_eV": -0.65}], "in_r²SCAN": {"bader_charge_without_and_with_the_hole_e": [-0.06, -1.18], "species'_gain_of_bader_electrons_with_the_hole": 0.06, "range_of_the_like_atoms'_initial-state_shifts_from_this_one_eV": [-0.23, 0.02], "correction_for_the_hole's_images_already_included_eV": 2.76}}, {"line": "C 1s", "atom": "C5", "which_is": "C in Ru(EtCp)(dmpd) (which has no bond to the surface), bonded to 3 H and C", "atoms_like_it_with_itself": 3, "bond_lengths_ang": {"H": [1.09, 1.09, 1.09], "C": [1.51]}, "height_over_the_clean_face's_outermost_heavy_atom_ang": 5.5, "binding_energy_eV": {"r²SCAN": 289.59, "HSE06": 289.62, "PBEsol": 289.57}, "shifts": [{"from": "free Ru(EtCp)(dmpd)'s C bonded to 3 H and C (the mean of 3 such atoms, at 290.25 eV in r²SCAN)", "eV": {"r²SCAN": -0.66, "HSE06": -0.66, "PBEsol": -0.69}, "initial-state_part_in_r²SCAN_eV": -0.07, "final-state_part_in_r²SCAN_eV": -0.59}], "in_r²SCAN": {"bader_charge_without_and_with_the_hole_e": [0.06, -1.11], "species'_gain_of_bader_electrons_with_the_hole": 0.05, "correction_for_the_hole's_images_already_included_eV": 2.87}}, {"line": "C 1s", "atom": "C6", "which_is": "C in Ru(EtCp)(dmpd) (which has no bond to the surface), bonded to 2 H and 2 C", "atoms_like_it_with_itself": 1, "bond_lengths_ang": {"H": [1.09, 1.1], "C": [1.5, 1.53]}, "height_over_the_clean_face's_outermost_heavy_atom_ang": 4.4, "binding_energy_eV": {"r²SCAN": 289.74, "HSE06": 289.76, "PBEsol": 289.75}, "shifts": [{"from": "free Ru(EtCp)(dmpd)'s C bonded to 2 H and 2 C", "eV": {"r²SCAN": -0.77, "HSE06": -0.77, "PBEsol": -0.8}, "initial-state_part_in_r²SCAN_eV": -0.11, "final-state_part_in_r²SCAN_eV": -0.66}], "in_r²SCAN": {"bader_charge_without_and_with_the_hole_e": [0.07, -1.07], "species'_gain_of_bader_electrons_with_the_hole": 0.05, "correction_for_the_hole's_images_already_included_eV": 2.76}}], "agreement_of_the_functionals": {"shifts_whose_sign_they_agree_on": 6, "shifts_whose_sign_they_disagree_on": 0, "their_mean_span": "0.03 eV, or 4% of the shifts' mean size"}, "structure": {"about": "In Å, with z along the outward normal. The atoms with lines are numbered, and the rest of the species and the slab's nearest atoms follow.", "cell_ang": [[12.576, 0.0, 0.0], [-6.288, 10.891, 0.0], [0.0, 0.0, 24.0]], "atoms": ["Ru1 0.00 0.00 0.00", "C2 -1.13 -1.75 -0.70", "C3 -1.50 1.44 0.69", "C4 1.66 -1.32 0.41", "C5 -1.90 -2.00 1.71", "C6 2.11 2.55 0.67", "C 0.06 2.04 -0.89", "C 0.72 2.07 0.38", "C 3.02 2.60 -0.55", "C -0.26 1.69 1.36", "C -1.29 1.66 -0.71", "H 0.50 2.28 -1.85", "H 2.04 3.56 1.10", "H 2.55 1.93 1.45", "H 2.66 3.32 -1.29", "H 3.08 1.61 -1.03", "H 4.03 2.89 -0.27", "H -0.10 1.64 2.43", "H -2.43 1.15 1.15", "H -2.01 1.54 -1.50", "C 1.58 -1.15 -1.01", "C 2.91 -0.94 1.16", "C 0.54 -1.75 1.16", "C -0.81 -1.87 0.69", "H 2.42 -0.64 -1.47", "H 1.16 -1.91 -1.64", "H 3.46 -0.16 0.62", "H 3.58 -1.81 1.24", "H 2.70 -0.58 2.16", "H 0.66 -1.77 2.24", "H -1.63 -1.54 2.66", "H -2.12 -3.06 1.90", "H -2.82 -1.54 1.35", "H -0.61 -2.30 -1.47", "H -2.19 -1.64 -0.90", "H 2.26 2.01 -2.99", "H -0.30 2.61 -3.81", "H 0.96 0.09 -2.89", "H -1.54 -0.92 -2.93", "H 0.60 -2.07 -3.80", "O 1.84 2.34 -3.79", "H 3.05 -2.53 -2.94", "O -0.14 -2.69 -3.81", "O -1.03 1.97 -3.82", "H -3.16 0.75 -3.62", "H -2.46 3.62 -2.96", "H 4.69 3.20 -2.92", "O 2.72 -2.28 -3.81", "O 3.46 0.35 -3.77", "O -3.57 1.61 -3.76", "H 0.14 4.82 -2.92", "O 0.88 -0.08 -3.84", "O 2.54 4.97 -3.75", "H 1.96 -4.48 -2.92", "H -2.24 -3.85 -3.47", "H 4.22 0.96 -3.76", "O 0.00 4.57 -3.83", "O -1.84 -0.63 -3.79", "O 4.50 3.04 -3.84"]}, "run_times": ["the ground state of a slab in VASP, in PBEsol and then r²SCAN and then HSE06, with its answer to a field (189 atoms): 2,732 s on 16 vCPUs (AMD EPYC).", "a core hole of a slab in VASP, in PBEsol and then r²SCAN and then HSE06, 6 runs (189 atoms): 1,079 to 1,976 s each on 16 vCPUs (AMD EPYC, Intel Xeon)."]}